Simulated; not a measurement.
{"formula": "NbCo2Zn", "space_group": "Fm-3m", "property": "Bader charges", "method": {"name": "r²SCAN, with Bader's analysis of the density", "program": "our DFT code", "known_error": "In our tests on over 100 crystals, our DFT code's and VASP's mean charges of an element differed by 0.01 e in the median, and by about 0.3 e at most, in perchlorates, where our DFT code's match a calculation with all the electrons."}, "notes": ["A Bader charge is not an oxidation state: in a salt it's usually smaller, and in an alloy it also counts how the atoms share the space.", "Our own script averages the atoms' charges, and gives any maximum of the density on a bond between two like atoms of a non-metal or metalloid to those atoms.", "Electrons between the atoms, as in an electride, count as an atom's unless the density has a maximum there.", "The remaining notes are on the crystal's structure and ground state.", "r²SCAN can give a metal moments that are too large, or that the real one lacks, and can choose the wrong order."], "caution": "The crystal's structure or ground state is in some doubt; see the notes after the results.", "values": {"mean_charges_e": {"Nb": 1.06, "Co": -0.52, "Zn": -0.02}, "mean_basin_volumes_Å3": {"Nb": 13.4, "Co": 13.2, "Zn": 12.1}}, "structure": {"cell": {"a": 5.924}, "sites": [["Nb", "4a", 0, 0, 0], ["Co", "8c", 0.25, 0.25, 0.25], ["Zn", "4b", 0.5, 0.5, 0.5]], "relaxed_in": "r²SCAN", "starting_structure": "a calculated one from the Open Quantum Materials Database"}, "ground_state": {"method": "r²SCAN", "program": "our DFT code", "energy_above_hull_meV_per_atom": 0, "magnetic_order": "antiferromagnetic"}, "notes_on_the_results": {"notes": ["The remaining notes are on the crystal's structure and ground state.", "In its magnetic order, a distortion strains the crystal by up to 2.6%, which is averaged out in the structure that is given."]}, "run_times": {"this_property": ["Our DFT code, r²SCAN single point with Bader charges (8 atoms, 864 k-points, spin-polarised): 86 s on 4 vCPUs (AMD EPYC)."]}}